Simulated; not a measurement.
{"formula": "Tl2Cu3(AsF6)F6", "space_group": "R-3m", "property": "relaxed structure and formation energy", "method": {"name": "r²SCAN+U+rVV10 (U = 3 eV on Cu)", "program": "our DFT code", "known_error": "On oxides, oxysalts and halides of mono- and divalent Cu in our tests, each left out of the fit of its elements' energies, it missed measured formation enthalpies by 0.02 eV per atom on average. Its competing phases and elements may have used any of our builds. Put on one zero, their energies agreed within 0.13 meV per atom in nine of ten, but about one magnetic run in fifty ended in another state."}, "notes": ["The values with spin–orbit coupling rest on a further run, with no atom moved and the spins started along c. All the others leave it out. In our tests on six compounds, our DFT code and VASP differed by 0.01 eV per atom on average in the coupling's effect on the formation energy.", "The hull is built from a list of measured and predicted phases of these elements, in the same method. Most of those were relaxed by a learned potential and then loosely by DFT, which in a few left the potential's cell as it was.", "The energies of the metals with a U, and of O₂, F₂ and Cl₂, each have a shift that is fitted to measured formation enthalpies.", "The states at the Fermi level are averaged over about 0.1 eV.", "A label such as F1 counts that element's sites, in the structure's order.", "The formation energy is relative to hcp Tl, Cu's fitted energy, grey As and F₂'s fitted energy.", "Our list of phases has no other structure of this formula, so none was compared.", "r²SCAN+U+rVV10 can choose the wrong magnetic order, or give one to a crystal that really has none."], "caution": "Some of these results are doubtful; see the notes after them.", "values": {"formation_energy_eV_per_atom": -1.969, "energy_above_hull_meV_per_atom": 84, "band_gap_eV": 0.0, "states_at_fermi_level_per_eV_per_atom": 0.37, "unenhanced_sommerfeld_coefficient_mJ_per_K2_per_mol_of_atoms": 0.88, "density_g_per_cm3": 5.37, "volume_Å3_per_atom": 15.51, "magnetic_order": "ferromagnetic", "kind_of_order_is_decided_in_this_method": false, "net_moment_μB_per_formula_unit": 2.0, "formation_energy_with_spin_orbit_eV_per_atom": -1.947, "band_gap_with_spin_orbit_eV": 0.0, "states_at_fermi_level_with_spin_orbit_per_eV_per_atom": 0.37, "dimensions_of_bonding": 2, "is_polar": false, "nearest_neighbours_Å": {"As–F": 1.74, "Cu–F": 1.94, "Tl–F": 2.65}, "neighbours": {"Tl": "3 F at 2.65 Å [TlF₃ trigonal pyramid]", "Cu": "6 F (4 at 1.94 and 2 at 2.48 Å)", "As": "6 F at 1.74 Å [AsF₆ octahedron]", "F1": "1 As at 1.74 Å and 1 Cu at 2.48 Å (As–F–Cu 138°)", "F2": "2 Cu at 1.94 Å (124° apart) and 1 Tl at 2.65 Å"}, "shortest_distances_of_other_pairs_Å": {"Cu–Cu": 3.43, "Tl–Tl": 3.83, "Tl–Cu": 3.93}, "lowest_mixture_of_other_formulas": [{"formula": "TlCuF3", "space_group": "I4/mcm", "share_of_atoms": 0.382, "formation_energy_eV_per_atom": -1.939, "structure_is_from": "our own calculations"}, {"formula": "CuF2", "space_group": "P2_1/c", "share_of_atoms": 0.271, "formation_energy_eV_per_atom": -1.88, "structure_is_from": "the Materials Project"}, {"formula": "TlAsF6", "space_group": "R-3", "share_of_atoms": 0.222, "formation_energy_eV_per_atom": -2.345, "structure_is_from": "the Materials Project"}, {"formula": "TlAs4F13", "space_group": "I-4", "share_of_atoms": 0.125, "formation_energy_eV_per_atom": -2.255, "structure_is_by_analogy": true}], "energy_above_that_mixture_meV_per_atom": 84}, "structure": {"cell": {"a": 6.865, "c": 20.522}, "sites": [["Tl", "6c", 0, 0, 0.4068], ["Cu", "9d", 0.5, 0, 0.5], ["As", "3a", 0, 0, 0], ["F", "18h", 0.1199, 0.8801, 0.9513], ["F", "18h", 0.1378, 0.8622, 0.1975]], "relaxed_in": "r²SCAN+U+rVV10 (U = 3 eV on Cu)", "before_relaxation": {"source": "a calculated one from the Alexandria database", "space_group": "R-3m", "cell": {"a": 6.983, "c": 21.903}, "sites": [["Tl", "6c", 0, 0, 0.4094], ["Cu", "9d", 0.5, 0, 0.5], ["As", "3a", 0, 0, 0], ["F", "18h", 0.1204, 0.8796, 0.9533], ["F", "18h", 0.1369, 0.8631, 0.1951]]}}, "notes_on_the_results": {"notes": ["DFT reaches this structure both by itself and after a learned potential has taken the relaxation's first steps. No distortion of lower symmetry was looked for, except any that an order of spins or orbitals brings, so the crystal may be unstable against one.", "Through its 3 F, Tl shares corners with 6 Cu. Through its 6 F, Cu shares corners with 4 Tl, 4 Cu (Cu–F–Cu 124°) and 2 As. Through its 6 F, As shares corners with 6 Cu.", "The strongest bonds, judged by their lengths, form layers and separate AsF₆ groups, and the shortest contact between those is Cu–F at 2.48 Å.", "The magnetic order is undecided, since the lowest states are too close to rank with confidence.", "Occupations of the d shells' natural orbitals, out of 1 for each spin, with U = 3 eV on Cu: Cu, majority 1.00 × 3, 0.99, 0.98 and minority 1.00 × 3, 0.98, 0.47.", "The electrons with a U may settle in several states, and this is the lowest that a search found in this cell.", "Its Fermi level lies less than 0.1 eV above a gap of about 1.9 eV, with 1 electron between them for every 18 atoms, and about 0.8 eV below a gap of about 0.5 eV, with 2 holes between them for every 18 atoms.", "The crystal comes out as a metal with its U, which suits insulators: a U favours moments, and an order of charges or orbitals that would open a gap can be missed."]}, "run_times": {"relaxation_and_ground_state": ["The learned potential PET-MAD, first guess at the structure, which DFT may not use (18 atoms): 12 s on 4 vCPUs (AMD EPYC).", "Our DFT code, r²SCAN+U+rVV10 single point, 7 runs (18 atoms): from 9 s (108 k-points, light settings) to 20 s (50 k-points, spin-polarised) on 4 vCPUs (Intel Xeon), summing to 1.8 min.", "Our DFT code, r²SCAN+U+rVV10 single point, 7 runs (spin-polarised, light settings): from 7 s (18 atoms, 108 k-points) to 44 s (36 atoms, 54 k-points) on 16 vCPUs, summing to 2.3 min.", "Our DFT code, r²SCAN+U+rVV10 search for the lowest filling of the orbitals, 3 runs (18 atoms, spin-polarised, light settings): from 27 s (2×2×2 k-mesh) to 82 s (16 k-points) on 4 vCPUs (Intel Xeon), summing to 2.4 min.", "Our DFT code, r²SCAN+U+rVV10 relaxation, 6 runs (spin-polarised): from 10 s (18 atoms, 4×4×4 k-mesh, 2 steps) to 64 s (36 atoms, 200 k-points, 2 steps) on 16 vCPUs, summing to 2.3 min.", "Our DFT code, r²SCAN+U+rVV10 single point with band energies, 2 runs (18 atoms, 400 k-points, spin-polarised): 16 s (bands at 8 k-points) and 31 s (bands at 94 k-points) on 16 vCPUs (Intel Xeon).", "Our DFT code, r²SCAN+U+rVV10 single point with density of states (18 atoms, 108 k-points, 864-point k-mesh for the density of states, spin-polarised): 16 s on 16 vCPUs (Intel Xeon).", "Our DFT code, r²SCAN+U+rVV10+SOC single point with density of states (18 atoms, 108 k-points, 864-point k-mesh for the density of states): 57 s on 16 vCPUs (Intel Xeon).", "Together these used 2.1 vCPU-hours."]}}